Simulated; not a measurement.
{"formula": "Mg6CdZnO8", "space_group": "P4/mmm", "property": "effective masses", "method": {"name": "r²SCAN without spin–orbit coupling or phonons, as the bare bands' conductivity masses, averaged over each edge's carriers at 300 K", "program": "The DFT code and BoltzTraP2 26.3.1", "known_error": "In our tests against HSE06 with spin–orbit coupling, r²SCAN's mean masses were 8% off for the electrons of 12 semiconductors and 13% off for the holes of nine, which were mostly too light."}, "notes": ["A carrier's mass is the harmonic mean over directions.", "The distance to the next band is the least at one k-point, among the states within 0.1 eV of the edge.", "Values are capped at 50 mₑ. A heavier mass is only rough, and the interpolation's noise can make it far too light.", "The calculated cell is nearly 8 copies of a smaller one. That folds the bands, so the next band can be the same one, brought from another wavevector.", "The remaining notes are on the crystal's structure and ground state.", "The gap of an oxide of Zn, Cd, In or tetravalent Sn in r²SCAN is often half the real one."], "structure": {"cell": {"a": 4.311, "c": 8.585}, "sites": [["Mg", "1a", 0, 0, 0], ["Mg", "1c", 0.5, 0.5, 0], ["Mg", "4i", 0, 0.5, 0.2446], ["Cd", "1b", 0, 0, 0.5], ["Zn", "1d", 0.5, 0.5, 0.5], ["O", "2e", 0, 0.5, 0.5], ["O", "2f", 0, 0.5, 0], ["O", "2g", 0, 0, 0.2336], ["O", "2h", 0.5, 0.5, 0.2478]], "relaxed_in": "r²SCAN", "starting_structure": "a calculated one from the Alexandria database"}, "values": {"electron_mass_mₑ": 0.35, "electron_masses_by_direction_mₑ": {"in the ab plane": 0.33, "along c": 0.37}, "electron_density_of_states_mass_mₑ": 0.34, "effective_density_of_conduction_states_at_300_K_per_cm3": 5e+18, "distance_to_the_next_conduction_band_eV": 3.02, "hole_mass_mₑ": 0.65, "hole_masses_by_direction_mₑ": {"in the ab plane": 0.44, "along c": "over 50"}, "hole_density_of_states_mass_mₑ": 1.7, "effective_density_of_valence_states_at_300_K_per_cm3": 5.4e+19, "distance_to_the_next_valence_band_eV": 1.12}, "ground_state": {"method": "r²SCAN", "program": "dft", "energy_above_hull_meV_per_atom": 77, "magnetic_order": "none"}, "notes_on_the_results": {"notes": ["Holes: 0.44 mₑ in the ab plane and over 49000 along c, with a harmonic mean of 0.65. Their density-of-states mass, with all bands and valleys, is 1.67 mₑ. At the edge's own wavevector, the next band lies 1.17 eV lower. Among the states within 0.1 eV of the edge, that vertical distance falls to about 1.12 eV."]}, "run_times": {"this_property": ["r²SCAN single point with band energies, 2 runs (16 atoms, 64 k-points): 8 s (bands at 1 k-point) and 13 s (bands at 50 k-points) on 4 vCPUs (AMD EPYC).", "r²SCAN single point with band energies, 5 runs (16 atoms, 64 k-points): from 7 s (bands at 145 k-points) to 10 s (bands at 320 k-points) on 16 vCPUs (AMD EPYC), summing to 44 s.", "BoltzTraP2, band interpolation and Boltzmann transport (16 atoms, 2 bands, 339 irreducible k-points): 15 s on 4 vCPUs (AMD EPYC).", "Together these used 14 vCPU-minutes."]}}